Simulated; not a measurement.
{"formula": "Ho4Ni13C4", "space_group": "Cmmm", "property": "orbital make-up of the electronic states", "method": {"name": "r²SCAN, with Löwdin's projections of the states", "program": "our DFT code", "known_error": "In our tests on 61 crystals, our DFT code and VASP agreed within 0.05 eV on a centre and 1 point on a share nine times in ten, but another choice of orbitals often changes a share by 10 to 60% of itself, and typically moves a centre by 0.1 eV, or by 0.3 for an early metal's d and 0.7 for a metal's p."}, "notes": ["Our DFT code projects the states on free atoms' orbitals, made orthogonal by Löwdin's method, and our own script averages over energy, so counts and shares are approximate.", "A shell's centre is the mean energy of the middle 80% of its filled states, over all its element's atoms, and its marks are the means around their 10% and 90% points. Its count includes its share of the bonds, so a formally empty shell has one too.", "Energies are from the Fermi level, and states are counted down to −12 eV, or −17 for Ho 5d and C 2p. A shell may have gaps between its marks, so its centre is a mean and needn't be a level. Weight in a distant band can pull a mark far out, and the centre too.", "Densities of states are of both spins, and are converged to about 5%, except beside narrow peaks and in dips. Those at the Fermi level are averaged over about 0.1 eV, so beside a steep edge they take in its tail.", "The rest of the states lies in shells that aren't named, such as most elements' outer s, or in no orbital, as between the atoms. Most metals' empty p shells aren't projected on, so their neighbours' counts and shares take in part of that weight.", "The d shell of Ho is wide enough to take in part of the neighbours' states, so its weight in the filled states and at the Fermi level can be too high.", "The remaining notes are on the crystal's structure and ground state.", "Ho is calculated as trivalent, with its 4f electrons held in the core, so their moment and levels are left out. Its PAW file is pslibrary's, regenerated with an added f projector that was set by agreement with VASP."], "structure": {"cell": {"a": 11.608, "b": 11.856, "c": 3.82}, "sites": [["Ho", "4g", 0.1524, 0, 0], ["Ho", "4i", 0, 0.3125, 0], ["Ni", "2c", 0.5, 0, 0.5], ["Ni", "4e", 0.25, 0.25, 0], ["Ni", "4g", 0.377, 0, 0], ["Ni", "8q", 0.1075, 0.1773, 0.5], ["Ni", "8q", 0.1823, 0.3919, 0.5], ["C", "4f", 0.25, 0.25, 0.5], ["C", "4j", 0, 0.0572, 0.5]], "relaxed_in": "r²SCAN", "starting_structure": "a calculated one from the Materials Project"}, "values": {"filled_shells": {"Ho 5d": {"electrons_per_atom": 2.2, "centre_eV": -2.94, "lower_mark_eV": -6.3, "upper_mark_eV": -0.8}, "Ni 3d": {"electrons_per_atom": 8.8, "centre_eV": -2.18, "lower_mark_eV": -3.9, "upper_mark_eV": -0.9}, "C 2p": {"electrons_per_atom": 3.5, "centre_eV": -5.65, "lower_mark_eV": -8.0, "upper_mark_eV": -2.0}}, "states_at_the_fermi_level_per_eV_per_atom": 0.47, "mean_states_per_eV_per_atom_in_ranges_from_the_fermi_level": {"−1.5 to 0 eV": 1.2, "−0.3 to 0 eV": 0.47, "0 to 0.3 eV": 0.5, "0 to 1.5 eV": 0.43}, "shares_at_the_fermi_level_percent": {"Ni 3d": 68, "Ho 5d": 10, "C 2p": 10, "the rest": 13}, "states_at_the_fermi_level_per_eV_per_atom_of_its_element": {"Ho 5d": 0.25, "Ni 3d": 0.51, "C 2p": 0.24}}, "ground_state": {"method": "r²SCAN", "program": "our DFT code", "energy_above_hull_meV_per_atom": 0, "magnetic_order_without_4f_moments": "none"}, "notes_on_the_results": {"notes": ["Within 1.5 eV of the Fermi level the density of states, per eV and atom and averaged over about 0.1 eV, is highest (2.22) at the lower end of that range. Within 1.5 eV of the Fermi level it is lowest (0.32) at +0.60 eV."]}, "run_times": {"this_property": ["Our DFT code, r²SCAN single point with density of states (21 atoms, 225 k-points, 1,088-point k-mesh for the density of states): 71 s on 16 vCPUs (AMD EPYC)."]}}